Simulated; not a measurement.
{"formula": "Pt2MnIn", "space_group": "Pmmn", "property": "electric field gradients and quadrupole couplings", "method": {"name": "r²SCAN", "program": "dft", "known_error": "These runs use the DFT code's usual PAW data, as the ground state did."}, "notes": ["The gradients are for atoms at rest. Vzz is the tensor's principal value of largest size. A coupling is the size of eQVzz/h, for the isotope's tabulated quadrupole moment Q (Stone, IAEA, INDC(NDS)-0833, 2021).", "Spin–orbit coupling is left out, which can move the gradients at and beside Pt and In. In our tests it moved some heavy elements' by next to nothing, and Bi's in Bi₂Se₃ by over half.", "We haven't compared a gradient at Pt with measurement, so the known error doesn't cover it.", "The gradients are those of the magnetic state, whose order, uneven filling of the orbitals or slight distortion can give a site a gradient or an asymmetry that the structure's symmetry forbids. Where it makes a site's atoms differ, the largest is given. An NQR line leaves out the hyperfine field of that order, which would split it.", "The remaining notes are on the crystal's structure and ground state.", "r²SCAN can give a metal moments that are too large, or that the real one lacks, and can choose the wrong order."], "caution": "Some of these results are doubtful; see the notes after them.", "structure": {"origin_choice": 2, "cell": {"a": 4.698, "b": 5.792, "c": 4.787}, "sites": [["Pt", "4e", 0.25, 0.5001, 0.2079], ["Mn", "2a", 0.25, 0.25, 0.7203], ["In", "2b", 0.25, 0.75, 0.7061]], "relaxed_in": "r²SCAN", "starting_structure": "a calculated one from the Alexandria database"}, "values": {"sites": {"Pt": {"Vzz_1e21_V_per_m2": -8.54, "asymmetry": 0.39, "Vzz_axis": "along b (towards a neighbouring Pt)"}, "Mn": {"Vzz_1e21_V_per_m2": 0.79, "asymmetry": 0.81, "isotope": "55Mn", "quadrupole_coupling_size_MHz": 6.32, "highest_NQR_line_MHz": 1.73}, "In": {"Vzz_1e21_V_per_m2": 1.08, "asymmetry": 0.52, "isotope": "115In", "quadrupole_coupling_size_MHz": 20.1, "highest_NQR_line_MHz": 3.28}}}, "ground_state": {"method": "r²SCAN", "program": "dft", "energy_above_hull_meV_per_atom": 70, "magnetic_order": "antiferromagnetic", "kind_of_order_is_decided_in_this_method": false}, "notes_on_the_results": {"notes": ["By Löwdin's projections in the DFT code, Pt's d orbitals hold 9.15 electrons, and dxy + dx²−y² − (dxz + dyz)/2 − dz² is +0.07, with z along the axis of Vzz. These counts move charge from anions to cations, so they compare only between sites with like neighbours, and to about 0.03 electron. A positive imbalance makes Vzz more positive, but uneven p orbitals, which aren't counted, often outweigh it.", "The gradient at Pt is what is left of large parts that cancel.", "At Mn and In, a coarser mesh of k-points may change the gradient by up to a quarter, or by 0.04 × 10²¹ V/m² where it is small.", "Where the asymmetry is near 1, Vzz's sign and axis say little.", "The remaining notes are on the crystal's structure and ground state.", "The magnetic order is undecided, since the lowest states are too close to rank with confidence."]}, "run_times": {"this_property": ["r²SCAN single point with electric field gradients (16 atoms, 810 k-points, spin-polarised): 1.8 min on 16 vCPUs (Intel Xeon).", "r²SCAN single point with electric field gradients on a coarser k-mesh as a check (16 atoms, 392 k-points, spin-polarised): 45 s on 16 vCPUs (Intel Xeon).", "r²SCAN single point (16 atoms, 432 k-points, spin-polarised): 86 s on 16 vCPUs (Intel Xeon).", "Together these used 64 vCPU-minutes."]}}